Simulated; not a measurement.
{"formula": "Y2CuAl2", "space_group": "C2/m", "property": "plasma frequency and Fermi velocity", "method": {"name": "r²SCAN", "program": "The DFT code and BoltzTraP2 26.3.1", "known_error": "In our tests on 28 metals, its plasma frequencies missed the measured ones by 13% in the median and were mostly too high, most of all in the magnets Fe and FeSn, at 1.7 and 2.6 times the measured."}, "notes": ["BoltzTraP2 interpolated the bands from 1986 irreducible k-points. The sums over the Fermi surface are at 300 K, without spin–orbit coupling. The plasma frequency is Drude's, unscreened. All electrons are taken to have one mean free path λ, which isn't calculated. Correlations that make electrons heavier are left out."], "values": {"plasma_frequency_eV": 2.72, "rms_fermi_velocity_1e5_m_per_s": 3.42, "resistivity_times_mean_free_path_1e-16_ohm_m2": 23.9, "lowest_plasma_frequency_eV": 2.19, "highest_plasma_frequency_eV": 3.18, "resistivity_times_mean_free_path_along_best_axis_1e-16_ohm_m2": 17.7, "resistivity_times_mean_free_path_along_worst_axis_1e-16_ohm_m2": 36.0}, "structure": {"cell": {"a": 10.565, "b": 4.399, "c": 10.593, "beta": 118.19}, "sites": [["Y", "4i", 0.008, 0, 0.3309], ["Y", "4i", 0.1886, 0, 0.1079], ["Cu", "4i", 0.2734, 0, 0.6515], ["Al", "4i", 0.3484, 0, 0.442], ["Al", "4i", 0.4892, 0, 0.1203]], "relaxed_in": "r²SCAN", "starting_structure": "a calculated one from the Alexandria database"}, "ground_state": {"method": "r²SCAN", "program": "dft", "energy_above_hull_meV_per_atom": 32, "magnetic_order": "none"}, "notes_on_the_results": {"notes": ["The plasma frequency is 3.18 eV along b, 2.69 at 5° from a and 2.19 at 5° from the normal to the ab plane, with a root mean square of 2.72. On their own k-mesh, these sums have 0.53 states per eV and atom at the Fermi level.", "The resistivity times λ is 17.7 × 10⁻¹⁶ Ω m² along b, 24.1 at 6° from a and 36.0 at 6° from the normal to the ab plane, with a harmonic mean of 23.9."]}, "run_times": {"this_property": ["r²SCAN single point with band energies, 8 runs (10 atoms, 240 k-points): from 11 s (bands at 128 k-points) to 26 s (bands at 993 k-points) on 16 vCPUs (AMD EPYC), summing to 2.5 min.", "BoltzTraP2, band interpolation and Boltzmann transport, 4 runs (10 atoms, 7 bands): from 3 s (128 irreducible k-points) to 20 s (1,986 irreducible k-points) on 4 vCPUs (AMD EPYC), summing to 31 s.", "Together these used 41 vCPU-minutes."]}}